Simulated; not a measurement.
{"formula": "Y4U2O11", "space_group": "C2", "property": "magnetic ground state among collinear orders", "method": {"name": "r²SCAN+U (U = 1 eV on uranium)", "program": "dft", "known_error": "On oxides and halides of Ce and uranium we have tested it on only two measured magnets, which are too few to give its error."}, "notes": ["The moments are spins alone, and a site's is that within a sphere whose radius is about 0.4 of its atom's shortest bond.", "A label such as O1 counts that element's sites, in the structure's order.", "The values with spin–orbit coupling rest on a further run, with no atom moved and the spins started along c. All the others leave it out. A small change in an actinide's spin doesn't show that the coupling matters little.", "The moments on uranium are the spins alone, without the orbital moment, which opposes the spin and is usually as large or larger. The real moments on uranium, and their order, may be quite different, or they may vanish.", "In our tests on UO₂, CeO₂ and CeF₃, the gap in r²SCAN+U was about 1 to 3 eV too narrow (against the measured gaps in Chen and Kaltsoyannis, J. Phys. Chem. C 126, 11426, 2022; Lukens et al., Chemical Science, 2023; and Itoh et al., Journal of Luminescence, 2009).", "With spin–orbit coupling a gap in r²SCAN+U is usually too narrow, so it needn't be nearer the real one than the gap without."], "caution": "Some of these results are doubtful; see the notes after them.", "values": {"magnetic_order": "ferromagnetic", "kind_of_order_is_decided_in_this_method": false, "net_moment_μB_per_formula_unit": 2.0, "magnetisation_T": 0.1, "site_moments_μB": {"U": 0.9, "O1": -0.04, "O4": -0.03, "O6": -0.03, "O7": -0.03}, "with_spin_orbit": {"sizes_of_spin_moments_μB": {"U": 0.82}, "net_spin_moment_μB_per_formula_unit": 1.84}, "without_it_on_the_same_k_points": {"sizes_of_spin_moments_μB": {"U": 0.9}, "net_spin_moment_μB_per_formula_unit": 2.0}, "list_of_orders": [{"order": "parallel spins", "energy_meV_per_magnetic_atom": 0}, {"order": "spins opposed in none of the U–U pairs at 3.69 Å, none at 3.86 Å and all at 6.59 Å", "energy_meV_per_magnetic_atom": 0.1}, {"order": "spins opposed in none of the U–U pairs at 3.69 Å, 1/4 at 3.86 Å and 3/4 at 6.59 Å", "energy_meV_per_magnetic_atom": 1.3}, {"order": "spins opposed in all of the U–U pairs at 3.69 Å, none at 3.86 Å and none at 6.59 Å", "energy_meV_per_magnetic_atom": 1.5}]}, "structure": {"cell": {"a": 12.256, "b": 5.375, "c": 7.388, "beta": 107.76}, "sites": [["Y", "4c", 0.0032, 0, 0.243], ["Y", "4c", 0.1789, 0.4492, 0.5837], ["U", "4c", 0.1582, 0.495, 0.0726], ["O", "2a", 0, 0.2654, 0], ["O", "2a", 0, 0.7482, 0], ["O", "2b", 0, 0.2285, 0.5], ["O", "4c", 0.1364, 0.6912, 0.8069], ["O", "4c", 0.1539, 0.7324, 0.3462], ["O", "4c", 0.1723, 0.2416, 0.3041], ["O", "4c", 0.1832, 0.2051, 0.8586]], "relaxed_in": "r²SCAN+U (U = 1 eV on uranium)", "starting_structure": "a guess, made by putting other elements into another crystal's structure, and relaxing or resizing it with learned potentials"}, "ground_state": {"method": "r²SCAN+U", "program": "dft", "energy_above_hull_meV_per_atom": 46}, "notes_on_the_results": {"notes": ["By their coarse meshes of k-points, the list's energies can be several meV off.", "The magnetic order is undecided, since the lowest states are too close to rank with confidence. One of them has opposed spins and no net moment, and the values are for another.", "This is the lowest state found from 12 collinear starts. The list's distances and energies, per U, are from rougher runs with fewer k-points, on the structure relaxed from parallel spins. With the full k-points, and relaxed only where that promised a gain, the best other state lies 0.1 meV per U higher. In the rougher runs, an opposed order at +1.6 meV per U has a gap in r²SCAN+U that is 0.12 eV wider than parallel spins'. The list leaves out further states, from +1.6 up.", "The electrons with a U may settle in several states, and this is the lowest that a search found in this cell."]}}